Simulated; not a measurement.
{"formula": "Sc2Mo4Co3C3", "space_group": "C2/c", "property": "magnetic ground state among collinear orders", "method": {"name": "r²SCAN", "program": "dft", "known_error": "On metals of V to Ni other than oxides and halides in our tests, it told rightly whether a magnet has a net moment or is an antiferromagnet in 82 of 96, made strong magnets' net moments 14% too large on average, and gave moments to 13 of 22 that have no magnetic order. Its competing phases and elements may have used any of our builds. Put on one zero, their energies agreed within 0.13 meV per atom in nine of ten, but about one magnetic run in fifty ended in another state."}, "notes": ["The moments are spins alone, and a site's is that within a sphere whose radius is about 0.4 of its atom's shortest bond.", "A label such as Mo1 counts that element's sites, in the structure's order.", "Moments that are too large can reverse the polarisation's sign, as they do in iron.", "r²SCAN puts the magnetic metals Cr, Fe and Co too low in energy beside many of their compounds, so one that has been made can seem unstable, most of all where that element is among its competing phases.", "In our tests r²SCAN made most magnetic metals' net moments too large, a few by over half. A weak moment can be several times too large, and even a large one may not be real."], "caution": "Some of these results are doubtful; see the notes after them.", "values": {"magnetic_order": "ferrimagnetic", "kind_of_order_is_decided_in_this_method": false, "net_moment_μB_per_formula_unit": 1.88, "magnetisation_T": 0.14, "site_moments_μB": {"Mo1": 0.03, "Co1": -1.81, "Co2": 1.88}, "spin_polarisation_at_fermi_level_percent": -8, "list_of_orders": [{"order": "spins opposed in half of the Co1–Co2 pairs at 2.62 Å, all of the Co2–Co2 pairs at 6.73 Å and none of the Co1–Co1 pairs at 6.78 Å", "energy_meV_per_magnetic_atom": -19.9}, {"order": "spins opposed in half of the Co1–Co2 pairs at 2.62 Å, all of the Co2–Co2 pairs at 6.73 Å and all of the Co1–Co1 pairs at 6.78 Å", "energy_meV_per_magnetic_atom": -18.4}, {"order": "the ground state's order (spins opposed in all of the Co1–Co2 pairs at 2.62 Å, none of the Co2–Co2 pairs at 6.73 Å and none of the Co1–Co1 pairs at 6.78 Å)", "energy_meV_per_magnetic_atom": -17.4}, {"order": "parallel spins", "energy_meV_per_magnetic_atom": 0}]}, "structure": {"cell": {"a": 9.183, "b": 5.259, "c": 13.409, "beta": 104.05}, "sites": [["Sc", "8f", 0.0401, 0.0829, 0.8808], ["Mo", "8f", 0.1111, 0.4045, 0.0856], ["Mo", "8f", 0.225, 0.4206, 0.4145], ["Co", "4e", 0, 0.4167, 0.25], ["Co", "8f", 0.249, 0.1606, 0.2513], ["C", "4c", 0.25, 0.25, 0], ["C", "8f", 0.0843, 0.2516, 0.5003]], "relaxed_in": "r²SCAN", "starting_structure": "a calculated one from the Open Quantum Materials Database"}, "ground_state": {"method": "r²SCAN", "program": "dft", "energy_above_hull_meV_per_atom": 87}, "notes_on_the_results": {"notes": ["By their coarse meshes of k-points, the list's energies can be several meV off.", "The polarisation is averaged over about 0.1 eV, and is negative since it favours the minority spin.", "The magnetic order is undecided, since the lowest states are too close to rank with confidence. One of them has opposed spins and no net moment, and the values are for another. Spins are parallel out to 2.63 Å, and opposed in all of the Co1–Co2 pairs at 2.65 Å.", "This is the lowest state found from 21 collinear starts. The list's distances and energies, per Co, are from rougher runs with fewer k-points, on the structure relaxed from parallel spins. With the two compared states relaxed and with the full k-points, this state lies 26 meV per Co below parallel spins. The order that is lowest in the list has no final run to set against this one, so the pattern of the opposed spins is in doubt. The list leaves out further states, from −17.0 up.", "By our own fit to the orders' energies, the couplings compete. So a non-collinear order, which this search leaves out, may be lower."]}}